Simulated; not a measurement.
{"formula": "GaAl4Sb5", "space_group": "Imm2", "property": "vacancy", "of": {"defect": "Al vacancy", "site": ["Al", "4d", 0, 0.4004, 0.0001], "charge": 0}, "method": {"name": "r²SCAN+rVV10 supercell, relaxed in a fixed cell", "program": "dft", "known_error": "In 25 pure metals the vacancy's energy was 0.3 eV from the measured one on average and up to 1.1 eV off, and five vacancies other than O's in compounds with a gap were 0.2 to 1.1 eV too low; no alloy or metallic compound was checked, and of magnetic compounds only two oxides, whose O vacancies were 0.3 and 0.9 eV too high."}, "notes": ["It is in a supercell of 60 atoms that repeats every 13.0 Å.", "In the compound the chemical potential of Al is at most its element's, and wherever it is lower, the vacancy costs less by as much.", "Only the neutral defect was calculated, though in a crystal with a gap a charged one may cost less.", "An element's sites are numbered in the order in which the structure lists them.", "The values leave out spin–orbit coupling.", "The remaining notes are on the crystal's structure and ground state.", "The gap in r²SCAN+rVV10 is typically 20 to 30% too narrow, by our tests.", "With spin–orbit coupling a gap in r²SCAN+rVV10 is usually too narrow, so it needn't be nearer the real one than the gap without."], "values": {"formation_energy_with_its_atom_put_in_its_element_eV": 2.95, "the_same_with_no_atom_moved_eV": 3.28, "element_as": "fcc Al (space group Fm-3m)", "change_of_net_moment_muB": null}, "structure": {"cell": {"a": 4.35, "b": 21.729, "c": 6.142}, "sites": [["Ga", "2a", 0, 0, 0], ["Al", "4d", 0, 0.1996, 0.0005], ["Al", "4d", 0, 0.4004, 0.0001], ["Sb", "2b", 0, 0.5, 0.7476], ["Sb", "4d", 0, 0.0994, 0.7503], ["Sb", "4d", 0, 0.2999, 0.7506]], "relaxed_in": "r²SCAN+rVV10", "starting_structure": "a calculated one from the Materials Project"}, "ground_state": {"method": "r²SCAN+rVV10", "program": "dft", "energy_above_hull_meV_per_atom": 1, "magnetic_order": "none"}, "notes_on_the_results": {"notes": ["Of the sites that DFT relaxed, the cheapest is Al2.", "Relaxing moves the nearest atoms: 4 Sb by 0.28 Å inwards on average.", "It has no moment in this cell, where both spins share an odd number of electrons equally, though a lone vacancy would have at least one unpaired. The crystal's gap in r²SCAN+rVV10 is 1.28 eV, and the vacancy leaves 3.0 empty states about 0.1 eV above the valence band.", "A learned potential (PET-OMat) gave DFT its first guesses, and found no other low minimum by pushing the atoms around this vacancy. From the undistorted crystal, DFT reached the same energy. 14 further starting structures for DFT had a new bond between two of the vacancy's anions, or one anion moved into the empty site. Those gave no clearly lower form. Also relaxed: Al1 from its first guess, 0.05 eV higher (its largest move is Sb's 0.29 Å); Al2 from a starting structure with an anion in the empty site, 0.54 eV higher (its largest move is Sb's 2.32 Å and its shortest new contact is Sb–Sb at 2.87 Å); Al2 from a starting structure with an anion in the empty site, 0.74 eV higher (its largest move is Sb's 2.33 Å and its shortest new contact is Sb–Sb at 2.86 Å); Al1 from a starting structure with an anion in the empty site, 0.83 eV higher; Al2 from a starting structure with an anion in the empty site, 0.86 eV higher; Al1 from a starting structure with an anion in the empty site, 0.86 eV higher; Al1 from a starting structure with an anion in the empty site, 0.96 eV higher."]}, "run_times": {"this_property": ["The learned potential PET-OMat, relaxations of a supercell with a vacancy (59 atoms, 2 defect positions): 30 s on 16 vCPUs (Intel Xeon).", "r²SCAN+rVV10 relaxation in a fixed cell, 10 runs (8 k-points): from 35 s (59 atoms, 4 steps) to 3.0 min (59 atoms, spin-polarised, 10 steps) on 16 vCPUs (AMD EPYC), summing to 13 min.", "r²SCAN+rVV10 single point, 18 runs (59 atoms, 8 k-points): from 23 s to 94 s (spin-polarised) on 16 vCPUs (AMD EPYC), summing to 18 min.", "r²SCAN+rVV10 single point, 2 runs (10 atoms, 48 k-points): 9 to 13 s each on 4 vCPUs (Intel Xeon).", "r²SCAN+rVV10 single point, 4 runs (59 atoms, 8 k-points): from 3 s to 7 s (spin-polarised) on one H100 GPU, summing to 22 s.", "r²SCAN+rVV10 single point, 16 runs (59 atoms, 8 k-points): from 35 s to 2.5 min (spin-polarised) on 16 vCPUs, summing to 25 min.", "r²SCAN+rVV10 relaxation in a fixed cell, 9 runs (59 atoms, 8 k-points): from 40 s (7 steps) to 80 s (8 steps) on 16 vCPUs (AMD EPYC), summing to 9.1 min.", "Together these used 18 vCPU-hours and 22 s of an H100.", "Its runs, timed or not, include those on the perfect crystal, but not any shared ones behind its element's energy."]}}